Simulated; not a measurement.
{"property": "XPS core-level shifts at a defect", "host": "crystalline InGaZnO₄, with Ga and Zn ordered in rows", "formula": "InGaZnO4", "space_group": "P2/m", "defect": "an interstitial O", "symbol": "O_i(-2)", "charge": -2, "series": ["Core-level shifts of the host's atoms around native defects in crystalline InGaZnO₄, with Ga and Zn ordered in rows"], "method": "Every value is calculated by DFT, and not measured, in the plane-wave PAW program VASP 6.6.1. The cell has 168 sites, on a lattice from r²SCAN in our DFT code, with one mean-value k-point, a cutoff of 410 eV, a finer grid for the density than usual and the PAW files Ga_d_GW, In_d, O and Zn. The start is the lowest state of this charge in an earlier search of many sites, shapes and spins, in r²SCAN and HSE06. Its relaxation is in the meta-GGA r²SCAN, as a closed shell. That state's bonds, charges and core levels are used to choose at most three atoms, within 5.5 Å of the defect. On that structure, r²SCAN, the screened hybrid HSE06 and the GGA PBEsol give each one's binding energy as the difference of two total energies (ΔSCF), without and with a whole core hole. Its electron leaves the cell, the valence electrons relax, and the atoms and the other core electrons are held. The hole has no spin, and there is no spin–orbit coupling. Such an energy holds a constant of the PAW file, so only its shift is given, from a reference in the same supercell. Our own code aligns each cell with the perfect one by its far atoms' core levels, and takes out the potential of a charged defect's images, as Kumagai and Oba's point charges (Phys. Rev. B 89, 195205) in the crystal's calculated static permittivity. Bader charges are from critic2, with the smooth valence density summed in the whole density's basins, so they can differ from all-electron ones. The warm-ups start from neutral atoms' density, which in a charged cell draws a harmless warning from VASP's mixer (BRMIX).", "definitions": "A positive shift is to a higher binding energy. It's that between two peaks of one sample, with one Fermi level, in the limit of few defects. A defect that moves the Fermi level also moves all the peaks together, which isn't counted. A charged defect's own potential is counted, with no screening by free carriers or by a nearby defect of the other sign. The initial-state part is from the Kohn–Sham core level in the ground state, and the screening part is the rest, which is negative where the electrons screen the hole better than at the reference. The final state is the one that an SCF with a closed shell reached, and there are no satellites, widths or intensities. Few atoms lie beside a dilute defect, so a shift doesn't show that its peak could be seen. A small v is a vacancy.", "lab_check": "This method missed its lab check, whose mark was a mean miss of 25%. On 36 shifts of a host's atom with one or two known bonds changed, r²SCAN's mean miss was 0.63 eV, or 56% of the measured shifts' mean size (59% in HSE06 and 52% in PBEsol). Of the 34 that were measured at 0.3 eV or more, it gave 33 the right sign and 1 almost no shift, but it gave the smaller shift of Si–H in silicon the wrong sign. All are lines of O, C, Si, Ge or As, so no metal's line was checked, and none was measured at a lone defect in a bulk crystal. They are of the same bond at a surface, at an interface or in a film, where its strain, screening and charge differ. Our shift was too large in 13 of the 14 where our defect was charged (mostly O–H), and too small in 15 of the 22 where it was neutral. On 6 shifts between two forms of a guest, mostly in heavily doped or implanted samples, r²SCAN's mean miss was 2.55 eV (89%), with every sign right. Most of that miss is from two shifts in SiO₂ between forms of opposite charge, which it made about 2.5 times too large.", "known_error": "In our tests in r²SCAN, a cell about twice as large moved 35 shifts at 16 charged defects by a mean 0.02 eV (1.5% of their mean size) and at most 0.08, and 12 shifts at 6 neutral ones by a mean 0.04 eV (6%) and at most 0.15, at a deep defect in silicon. A cutoff of 600 eV with harder PAW files for the light elements moved 20 shifts by a mean 0.01 eV (0.7%). Like atoms' core levels in the perfect cells differ by up to 0.04 eV, and mostly by under 0.01, so a shift of under 0.1 eV means little. Searching 61 defects again, with three times the random moves, found a lower state at 7 of their 183 stable charges (4%).", "lines": [{"line": "O 1s", "atom": "O1", "which": "part of the defect itself, on no site of O's own or sharing one", "neighbours_in_r²SCAN": "1 Ga at 1.87 Å, 3 Zn at 1.97 to 2.19 Å and 1 O at 2.42 Å", "Bader_charge_in_r²SCAN_e": -1.28, "against": "the mean line of O's sites in the perfect crystal", "shift_eV": {"r²SCAN": -2.22, "HSE06": -2.26, "PBEsol": -2.03}, "agreement_between_methods": "The three methods agree on the sign. They span 0.23 eV, or 11% of their mean size.", "parts_in_r²SCAN_eV": {"initial_state": -2.16, "screening": -0.06}, "alignment_and_images_included_in_r²SCAN_eV": -0.53, "reference_sites_in_r²SCAN": [{"share": 0.25, "neighbours": "2 Ga at 1.88 to 2.15 Å and 2 Zn at 1.97 to 1.98 Å", "Bader_charge_e": -1.3, "shift_from_the_mean_eV": 0.07}, {"share": 0.25, "neighbours": "2 Ga at 1.89 to 1.90 Å and 2 Zn at 1.99 to 2.34 Å", "Bader_charge_e": -1.3, "shift_from_the_mean_eV": 0.27}, {"share": 0.25, "neighbours": "1 Zn at 1.98 Å and 3 In at 2.15 to 2.17 Å", "Bader_charge_e": -1.28, "shift_from_the_mean_eV": -0.24}, {"share": 0.25, "neighbours": "1 Ga at 1.94 Å and 3 In at 2.21 to 2.23 Å", "Bader_charge_e": -1.3, "shift_from_the_mean_eV": -0.1}]}, {"line": "Ga 2p", "atom": "Ga2", "which": "of the Ga at and around the defect, the one with the largest initial-state shift, which is on or near a site of its own, 1.9 Å from the nearest part of the defect", "neighbours_in_r²SCAN": "5 O at 1.87 to 1.98 Å", "Bader_charge_in_r²SCAN_e": 1.91, "against": "the line of Ga in the perfect crystal", "shift_eV": {"r²SCAN": -1.07, "HSE06": -1.1, "PBEsol": -1.02}, "agreement_between_methods": "The three methods agree on the sign. They span 0.08 eV, or 8% of their mean size.", "parts_in_r²SCAN_eV": {"initial_state": -1.03, "screening": -0.04}, "alignment_and_images_included_in_r²SCAN_eV": -0.52, "reference_sites_in_r²SCAN": [{"neighbours": "5 O at 1.88 to 2.15 Å", "Bader_charge_e": 1.93}]}, {"line": "Zn 2p", "atom": "Zn4", "which": "of the Zn at and around the defect, the one with the largest initial-state shift, which is on or near a site of its own, 2.1 Å from the nearest part of the defect", "neighbours_in_r²SCAN": "6 O at 2.01 to 2.38 Å", "Bader_charge_in_r²SCAN_e": 1.36, "against": "the line of Zn in the perfect crystal", "shift_eV": {"r²SCAN": -0.93, "HSE06": -0.97, "PBEsol": -0.92}, "agreement_between_methods": "The three methods agree on the sign. They span 0.05 eV, or 5% of their mean size.", "parts_in_r²SCAN_eV": {"initial_state": -0.99, "screening": 0.06}, "alignment_and_images_included_in_r²SCAN_eV": -0.52, "reference_sites_in_r²SCAN": [{"neighbours": "5 O at 1.97 to 2.34 Å", "Bader_charge_e": 1.33}]}], "structure_in_r²SCAN": {"shape": "One O lies between the sites, with 1 Ga at 1.87 Å, 3 Zn at 1.97 to 2.19 Å and 1 O at 2.42 Å. Of the host's other atoms, these have drawn together: In–O from 3.38 to 2.24 Å and O–In from 3.27 to 2.41 Å.", "largest_force_eV_per_Å": 0.03, "triplet_above_the_closed_shell_at_this_structure_and_k_point_eV": 2.22, "nearest_and_most_shifted_atoms": {"columns": "atom, x, y and z (Å from the defect's middle), Bader charge (e), and initial-state shift (eV; Ga 2p, O 1s and Zn 2p) from its own site in the perfect crystal, or for one of the defect's own atoms from its reference", "rows": ["O1 0.000 0.000 0.000 -1.28 -2.16", "Ga2 -1.266 -0.540 -1.263 +1.91 -1.03", "Zn3 0.226 -1.445 1.320 +1.33 -0.91", "Zn4 -1.314 1.195 1.210 +1.36 -0.99", "Zn5 1.771 -0.613 -1.126 +1.36 -0.90", "O6 -1.616 1.392 -1.138 -1.31 -1.34", "O7 0.189 -1.837 -1.610 -1.31 -1.41", "Zn8 0.216 2.171 -1.171 +1.35 -0.83", "O9 2.138 -0.586 1.135 -1.31 -1.17", "O10 -1.647 -0.709 1.766 -1.30 -1.48", "O11 2.023 1.387 -0.892 -1.31 -0.97", "Ga12 1.932 1.289 1.205 +1.94 -0.75", "O13 0.371 2.364 1.126 -1.30 -1.01", "O14 -2.862 -1.466 -0.762 -1.31 -0.37", "O15 0.180 -3.404 0.855 -1.31 -0.40", "O16 -1.482 -0.559 -3.171 -1.30 -0.61", "O17 -3.375 -1.757 3.252 -1.30 -1.00"]}, "primitive_cell_Å": ["6.6346 0.0248 0.0275", "-1.6479 2.8543 0.0000", "1.6985 0.9806 8.6074"], "supercell_matrix": [[-2, -3, 1], [0, 3, -1], [-1, -3, -1]], "nearest_image_Å": 13.2}, "run_times": ["r²SCAN relaxation in VASP, with core levels and a triplet's single point (169 atoms): 1,695 s on 16 vCPUs (Intel Xeon).", "r²SCAN relaxation of the perfect cell in VASP, with core levels (168 atoms): 1,183 s on 16 vCPUs (AMD EPYC).", "r²SCAN single point in VASP, and its Bader charges in critic2, 2 runs (168 to 169 atoms): 529 to 760 s each on 16 vCPUs (AMD EPYC).", "r²SCAN single points without a core hole and with each, in VASP, from a semilocal warm-up, 4 runs (168 to 169 atoms): 829 to 2,516 s each on 16 vCPUs (AMD EPYC, Intel Xeon).", "HSE06 single point without a core hole, in VASP, from a semilocal warm-up, 2 runs (168 to 169 atoms): 3,338 to 3,777 s each on 16 vCPUs (AMD EPYC).", "HSE06 single point with a core hole, in VASP, from a semilocal warm-up, 9 runs (168 to 169 atoms): 2,662 to 4,475 s each on 16 vCPUs (AMD EPYC, Intel Xeon).", "PBEsol single points without a core hole and with each, in VASP, from a semilocal warm-up, 4 runs (168 to 169 atoms): 487 to 3,202 s each on 16 vCPUs (AMD EPYC).", "PBEsol single point without a core hole, in VASP, from a semilocal warm-up (168 atoms): 293 s on 16 vCPUs (AMD EPYC)."]}